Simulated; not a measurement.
{"formula": "CaYPd4", "space_group": "F-43m", "property": "optical response and colour of a metal", "method": {"name": "r²SCAN", "program": "dft", "known_error": "In our tests on 21 metals, its reflectance near 633 nm missed the measured one by 4 percentage points in the median, but by 19 to 28 in copper, TiN and AuAl₂, and in an earlier test by 38 in VN."}, "notes": ["The spectrum is that of independent particles, without local fields or spin–orbit coupling. The free electrons' damping isn't calculated, but taken as 0.1 eV. The transitions between bands are smeared by 0.1 eV, and their lifetimes, which would smooth peaks and dips, are left out.", "A reflectance is a flat surface's at normal incidence, and the colour is that of its mirror reflection in daylight. They and ε are means over polarisations. The film is free-standing and has that mean ε, and the sunlight is AM1.5G. The sphere is far smaller than the wavelength, and a value for a range is a mean over photon energy.", "The lowest plasmon is taken as the first energy at which ε₁ rises through zero with an ε₂ under 2, or under 5 if that zero is sharp. The strongest peak of energy loss can lie far higher. Over 8 eV ε₁ often grazes zero, so the plasmon can be many eV wide, and another zero could have counted. Its energy hasn't been tested against measurement."], "structure": {"cell": {"a": 7.656}, "sites": [["Ca", "4a", 0, 0, 0], ["Y", "4c", 0.25, 0.25, 0.25], ["Pd", "16e", 0.625, 0.625, 0.625]], "relaxed_in": "r²SCAN", "starting_structure": "a calculated one from the Alexandria database"}, "values": {"unscreened_plasma_energy_of_free_electrons_eV": 3.85, "lowest_plasmon_eV": 8.28, "interband_onset_eV": null, "reflectance_percent": {"450 nm": 52, "550 nm": 53, "633 nm": 57, "650 nm": 58}, "permittivity_at_633_nm": {"ε1": -4.6, "ε2": 18}, "interband_ε2": {"0.5 eV": 56, "0.75 eV": 52, "1 eV": 39, "1.25 eV": 26, "1.5 eV": 29, "2 eV": 17, "3 eV": 12, "5 eV": 5.7}, "plasmonic_quality_−ε1/ε2_at_633_nm": 0.26, "colour_CIELAB": {"L*": 79, "a*": 2, "b*": 2, "C*": 2}, "sunlight_absorbed_by_an_opaque_piece_percent": 40, "daylight_through_a_10_nm_film_percent": 27, "absorption_of_a_small_sphere_in_water_um2_per_um3": {"400 to 700 nm": 18, "700 to 1350 nm": 5.1}, "mean_interband_ε2_from_800_to_2500_nm": 40}, "ground_state": {"method": "r²SCAN", "program": "dft", "energy_above_hull_meV_per_atom": 54, "magnetic_order": "none"}, "notes_on_the_results": {"notes": ["The mean ε₁ first rises through zero at 1.27 eV, but with an ε₂ of 28 that is too damped to count as a plasmon. The lowest zero that is sharp, or has little loss, is the plasmon at 8.28 eV.", "The mean ε₂ of the transitions between bands is already over 1 at 0.3 eV, the lowest energy that is looked at, so no onset is given. A clear window, in which it stays under 1 just above the plasmon, is looked for only where the plasmon lies under 5 eV.", "The absorption of a small sphere of it in water has no strong, clear peak between 0.5 and 5 eV, but rises to 84 μm² per μm³ by 5 eV. The sphere's plasmon needs ε₁ near −3.5 and a small ε₂."]}, "run_times": {"this_property": ["r²SCAN single point with independent-particle optics (6 atoms, 8×8×8 k-mesh, 111 bands, k·p interpolation between the k-points): 52 s on 4 vCPUs (AMD EPYC)."]}}